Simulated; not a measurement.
{"title": "Be dissolved in AuAl₂", "series": ["Be in intermetallic compounds, on a host atom's site", "Guests in AuAl₂, on the Al site", "Guests in AuAl₂, on the Au site"], "method": "Plane-wave PAW DFT in our DFT code, in a neutral periodic cell of the ideal crystal, of fixed size, at 0 K, with no zero-point energy or spin–orbit coupling. The learned potential PET-MAD-S 1.6 proposed starting structures, and gives none of the values. r²SCAN relaxed them with quicker settings: a 2×2×2 k-mesh, a smearing of 0.2 eV, coarser grids, larger cores for a host's late metals, and plane waves that fade out around 390 eV. r²SCAN's energies are single points at those structures, on a 6×6×6 mesh (interpolated from a coarser one) with that cutoff at 450 eV and a search for lower electronic and magnetic states, and are extrapolated from a smearing of 0.1 eV to none. PBEsol, RPBE and optB86b-vdW gave single points on the coarse mesh, with spin only where r²SCAN has moments and with those structures stretched to each one's own lattice, and take r²SCAN's correction for the mesh.", "definitions": "A solution energy is that of putting one guest atom in the crystal, and is positive where that costs energy. The guest comes from hexagonal close-packed Be. A removed host atom goes to a reservoir at either of two limits. Each is where the host meets that pure element (face-centred cubic Au; face-centred cubic Al) or, if that comes first, where the other element's vacancies cost nothing. Each method has its own limits, which are named as in r²SCAN. These are outer bounds, which ignore antisites, the host's other compounds and any that the guest would form. A relaxation volume is by how much the defect would swell a free crystal, from the cell's pressure. The strain energy is roughly what that swelling would take off the solution energy, and hasn't been taken off. A route's highest saddle includes the making of any vacancy, and so is its activation energy in equilibrium, along its easiest direction. Routes and sites that aren't listed aren't compared, and may be lower.", "known_errors": "These solution energies haven't been checked against measurements. In compounds, activation energies were on average 51% off the measured ones, and 9 of 10 were too high. That misses our mark for the values. In tests, a final mesh 1.6 times as dense moved 9 solution energies by 0.03 eV on average (0.9% of their size, and 0.06 eV at most). Cells of twice the size moved 15 solution energies by 0.05 eV on average (1.4% of their size, and 0.19 eV at most). VASP in our DFT code's place moved 9 solution energies by 0.01 eV on average (0.3% of their size, and 0.03 eV at most).", "host": {"name": "AuAl₂", "structure": "fluorite", "space_group": "Fm-3m (225)", "r²SCAN lattice constants, Å": [6.012, 6.012, 6.012], "r²SCAN bulk modulus, GPa": 118, "supercell": "96 sites, at least 12.02 Å from their images", "formation energy, eV per atom": {"r²SCAN": -0.48, "PBEsol": -0.45, "RPBE": -0.42, "optB86b-vdW": -0.44}, "r²SCAN mean Bader charges, e": {"Au": -3.81, "Al": 1.9}, "r²SCAN chemical potentials, in eV from the pure elements'": {"Au-rich": {"Au": 0.0, "Al": -0.73}, "Al-rich": {"Au": -1.45, "Al": 0.0}}}, "sites": {"on the Au site": {"solution energy, eV": {"against pure Au": {"r²SCAN": 1.74, "PBEsol": 1.78, "RPBE": 1.65, "optB86b-vdW": 1.65}, "Au-rich": {"r²SCAN": 1.74, "PBEsol": 1.78, "RPBE": 1.65, "optB86b-vdW": 1.65}, "Al-rich": {"r²SCAN": 0.28, "PBEsol": 0.42, "RPBE": 0.39, "optB86b-vdW": 0.33}}, "agreement": "r²SCAN, PBEsol, RPBE and optB86b-vdW put its value against pure Au from 1.65 to 1.78 eV, a spread of 7% of r²SCAN's value.", "in r²SCAN": {"guest's nearest atoms' distances, Å": {"Al": [2.51, 2.51, 2.51, 2.51, 2.51, 2.51, 2.51, 2.51]}, "guest's Bader charge, e": -0.69, "guest's Bader volume, Å³": 14.3, "guest's moment, μB": 0.0, "relaxation volume, Å³": -8.9, "those distances in the perfect crystal, Å": {"Al": [2.6, 2.6, 2.6, 2.6, 2.6, 2.6, 2.6, 2.6]}, "guest's distance from the site, Å": 0.0, "largest move of a host atom, Å": 0.1, "strain energy of the fixed cell, eV": 0.02, "atoms around the guest (x y z from it, Å)": "Al 1.45 -1.45 -1.45; Al -1.45 -1.45 -1.45; Al -1.45 -1.45 1.45; Al 1.45 1.45 -1.45; Al -1.45 1.45 1.45; Al 1.45 -1.45 1.45; Al 1.45 1.45 1.45; Al -1.45 1.45 -1.45"}}, "on the Al site": {"solution energy, eV": {"against pure Al": {"r²SCAN": 1.03, "PBEsol": 0.93, "RPBE": 0.85, "optB86b-vdW": 0.88}, "Au-rich": {"r²SCAN": 0.31, "PBEsol": 0.25, "RPBE": 0.23, "optB86b-vdW": 0.22}, "Al-rich": {"r²SCAN": 1.03, "PBEsol": 0.93, "RPBE": 0.85, "optB86b-vdW": 0.88}}, "agreement": "r²SCAN, PBEsol, RPBE and optB86b-vdW put its value against pure Al from 0.85 to 1.03 eV, a spread of 17% of r²SCAN's value.", "in r²SCAN": {"guest's nearest atoms' distances, Å": {"Au": [2.56, 2.56, 2.56, 2.56], "Al": [2.96, 2.96, 2.96, 2.96, 2.96, 2.97]}, "guest's Bader charge, e": 1.47, "guest's Bader volume, Å³": 3.8, "guest's moment, μB": 0.0, "relaxation volume, Å³": -5.2, "those distances in the perfect crystal, Å": {"Au": [2.6, 2.6, 2.6, 2.6], "Al": [3.01, 3.01, 3.01, 3.01, 3.01, 3.01]}, "guest's distance from the site, Å": 0.0, "largest move of a host atom, Å": 0.05, "strain energy of the fixed cell, eV": 0.01, "atoms around the guest (x y z from it, Å)": "Au 1.48 -1.48 -1.47; Au -1.48 1.48 -1.47; Au -1.48 -1.48 1.48; Au 1.48 1.48 1.48; Al 0.00 0.00 -2.96; Al 0.00 -2.96 0.00; Al -2.96 0.00 0.00; Al 2.96 0.00 0.00; Al 0.00 2.96 0.00; Al 0.00 0.00 2.97"}}}, "compared": {"Au-rich": {"lowest of these sites": {"r²SCAN": "Al site", "PBEsol": "Al site", "RPBE": "Al site", "optB86b-vdW": "Al site"}, "each route's highest saddle over the guest on its lowest site, eV": {"by Al vacancies": {"r²SCAN": 2.28, "PBEsol": 2.35, "RPBE": 1.83, "optB86b-vdW": 2.21}}}, "Al-rich": {"lowest of these sites": {"r²SCAN": "Au site", "PBEsol": "Au site", "RPBE": "Au site", "optB86b-vdW": "Au site"}, "each route's highest saddle over the guest on its lowest site, eV": {"by Al vacancies": {"r²SCAN": 3.76, "PBEsol": 3.54, "RPBE": 2.92, "optB86b-vdW": 3.42}}}}, "run_times": ["r²SCAN relaxation of the perfect supercell, in our DFT code (96 atoms): 43 s on 16 vCPUs (AMD EPYC).", "r²SCAN single points at the full cutoff, on the fine mesh with a search for lower electronic states, and on the coarse mesh, in our DFT code, 3 runs (96 atoms): 23 to 25 s each on one H100.", "single points in PBEsol, RPBE, optB86b-vdW, in our DFT code, 3 runs (96 atoms): 10 to 19 s each on one H100.", "relaxations of a reference crystal or molecule in each functional, in our DFT code, 8 runs (1 to 3 atoms): 5 to 18 s each on 8 vCPUs (AMD EPYC, Intel Xeon).", "a search for single sites' forms with the learned potential PET-MAD-S 1.6, which only proposes structures, 2 runs (96 atoms): 58 to 60 s each on 4 vCPUs (AMD EPYC).", "r²SCAN relaxations of one site, in our DFT code, 2 runs (96 atoms): 43 to 48 s each on 8 vCPUs (AMD EPYC 9755)."]}